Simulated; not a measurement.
{"formula": "K2Te4O9", "space_group": "P2_1/c", "property": "band gap", "method": {"name": "HSE06, without phonons or spin–orbit coupling, but for the values that name the coupling", "program": "dft", "known_error": "In our tests on crystals other than halides to which it gave 4 to 6 eV, HSE06 missed 14 measured band gaps by 0.4 eV on average, nearly always too narrow, and 28 edges of absorption by as much, either way."}, "notes": ["The change that spin–orbit coupling makes to the gap is from HSE06 made self-consistent with it.", "Coordinates of k are in the reciprocal axes of the conventional cell."], "structure": {"cell": {"a": 7.574, "b": 17.93, "c": 8.018, "beta": 106.95}, "sites": [["K", "4e", 0.1267, 0.0885, 0.1378], ["K", "4e", 0.1574, 0.7454, 0.1272], ["Te", "4e", 0.1754, 0.0913, 0.6768], ["Te", "4e", 0.3593, 0.5787, 0.3499], ["Te", "4e", 0.38, 0.2404, 0.9596], ["Te", "4e", 0.3942, 0.5834, 0.9104], ["O", "4e", 0.1299, 0.1589, 0.8363], ["O", "4e", 0.1635, 0.006, 0.8292], ["O", "4e", 0.2022, 0.2034, 0.5204], ["O", "4e", 0.2088, 0.6448, 0.4156], ["O", "4e", 0.2601, 0.5913, 0.1014], ["O", "4e", 0.3899, 0.0576, 0.4206], ["O", "4e", 0.4075, 0.6915, 0.9177], ["O", "4e", 0.4376, 0.089, 0.7633], ["O", "4e", 0.4476, 0.1744, 0.1517]], "relaxed_in": "r²SCAN", "starting_structure": "a calculated one from the Materials Project"}, "values": {"band_gap_eV": 4.19, "gap_type": "indirect", "valence_top_at": "zone-boundary point k = (0.5, 0, 0)", "conduction_bottom_at": "Γ", "least_direct_gap_eV": 4.23, "least_direct_gap_at": "Γ", "band_gap_with_spin_orbit_eV": 4.15, "least_direct_gap_with_spin_orbit_eV": 4.18}, "ground_state": {"method": "r²SCAN", "program": "dft", "energy_above_hull_meV_per_atom": 0, "band_gap_eV": 3.42, "band_gap_with_spin_orbit_eV": 3.38, "magnetic_order": "none"}, "run_times": {"this_property": ["HSE06 single point with band energies, 2 runs (60 atoms, 6 k-points): 39 s (bands at 2 k-points) and 56 s (bands at 7 k-points) on 32 vCPUs (AMD EPYC).", "HSE06+SOC single point with band energies (60 atoms, 6 k-points, bands at 2 k-points): 13 min on 32 vCPUs (Intel Xeon).", "Together these used 7.9 vCPU-hours."]}}